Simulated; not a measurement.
{"formula": "YFe2Co2", "space_group": "I4/mmm", "property": "electric field gradients and quadrupole couplings", "method": {"name": "r²SCAN", "program": "dft", "known_error": "In our tests on 74 crystals, none a known magnet or with a U, 83 quadrupole couplings lay typically 10% from the measured ones, but small ones can be far off, and in four salts with nearly degenerate d orbitals Fe's Mössbauer splittings were mostly 1.6 to 3 times too large."}, "notes": ["The gradients are for atoms at rest. Vzz is the tensor's principal value of largest size. A coupling is the size of eQVzz/h, for the isotope's tabulated quadrupole moment Q (Stone, IAEA, INDC(NDS)-0833, 2021).", "The gradients are those of the magnetic state, whose order, uneven filling of the orbitals or slight distortion can give a site a gradient or an asymmetry that the structure's symmetry forbids. Where it makes a site's atoms differ, the largest is given. An NQR line leaves out the hyperfine field of that order, which would split it.", "The remaining notes are on the crystal's structure and ground state.", "r²SCAN puts the magnetic metals Cr, Fe and Co too low in energy beside many of their compounds, so one that has been made can seem unstable, most of all where that element is among its competing phases.", "r²SCAN can give a metal moments that are too large, or that the real one lacks, and can choose the wrong order."], "caution": "Some of these results are doubtful; see the notes after them.", "values": {"sites": {"Y": {"Vzz_1e21_V_per_m2": 3.34, "asymmetry": 0.0}, "Fe": {"Vzz_1e21_V_per_m2": 2.35, "asymmetry": 0.0}, "Co": {"Vzz_1e21_V_per_m2": -2.41, "asymmetry": 0.0, "Vzz_axis": "along c (towards a neighbouring Co)", "isotope": "59Co", "quadrupole_coupling_size_MHz": 24.4, "highest_NQR_line_MHz": 5.24}}}, "structure": {"cell": {"a": 3.926, "c": 9.807}, "sites": [["Y", "2a", 0, 0, 0], ["Fe", "4d", 0, 0.5, 0.25], ["Co", "4e", 0, 0, 0.3843]], "relaxed_in": "r²SCAN", "starting_structure": "a calculated one from the Alexandria database"}, "ground_state": {"method": "r²SCAN", "program": "dft", "energy_above_hull_meV_per_atom": 137, "magnetic_order": "ferromagnetic"}, "notes_on_the_results": {"notes": ["By Löwdin's projections, Co's d orbitals hold 7.87 electrons, and dxy + dx²−y² − (dxz + dyz)/2 − dz² is +0.01, with z along the axis of Vzz. These counts move charge from anions to cations, so they compare only between sites with like neighbours, and to about 0.03 electron. A positive imbalance makes Vzz more positive, but uneven p orbitals, which aren't counted, often outweigh it.", "At Y and Fe, a coarser mesh of k-points may change the gradient by up to a quarter, or by 0.04 × 10²¹ V/m² where it is small."]}, "run_times": {"this_property": ["r²SCAN single point with electric field gradients, 2 runs (5 atoms, spin-polarised): 32 s (3,087 k-points) and 45 s (5,400 k-points) on 16 vCPUs (AMD EPYC).", "r²SCAN single point (5 atoms, 1,125 k-points, spin-polarised): 1.7 min on 4 vCPUs (Intel Xeon).", "Together these used 27 vCPU-minutes."]}}